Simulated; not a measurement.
{"formula": "CsSi2P3", "space_group": "C2/c", "property": "relaxed structure and formation energy", "method": {"name": "r²SCAN", "program": "dft", "known_error": "On compounds other than oxides and halides in our tests, it missed measured formation enthalpies by 0.06 eV per atom and volumes by 1.6% on average. Its competing phases and elements may have used any of our builds. Put on one zero, their energies agreed within 0.13 meV per atom in nine of ten, but about one magnetic run in fifty ended in another state."}, "notes": ["A learned potential took the relaxation's first steps, and DFT finished it. No distortion of lower symmetry was looked for, except any that an order of spins or orbitals brings, so the crystal may be unstable against one.", "The hull is built from a list of measured and predicted phases of these elements, in the same method. Most of those were relaxed by a learned potential and then loosely by DFT, which in a few left the potential's cell as it was.", "A label such as Cs1 counts that element's sites, in the structure's order.", "The formation energy is relative to bcc Cs, diamond Si and black P (measured enthalpies usually start from red P or else from white P, which lies higher).", "Our list of phases has no other structure of this formula, so none was compared."], "values": {"formation_energy_eV_per_atom": -0.446, "energy_above_hull_meV_per_atom": 0, "cohesive_energy_eV_per_atom": 3.81, "band_gap_eV": 1.09, "gap_is_direct": true, "least_direct_gap_eV": 1.09, "density_g_per_cm3": 3.17, "volume_Å3_per_atom": 24.62, "magnetic_order": "none", "dimensions_of_bonding": 3, "is_polar": false, "nearest_neighbours_Å": {"Si–P": 2.24, "Cs–Cs": 3.63}, "neighbours": {"Cs1 and Cs2": "2 Cs at 3.63 to 3.64 Å and 8 P at 3.64 to 3.73 Å", "Si1, Si2, Si4 and Si5": "4 P at 2.24 to 2.28 Å [SiP₄ tetrahedron, angles 106 to 117°]", "Si3": "4 P (2 at 2.24 and 2 at 2.26 Å) [SiP₄ tetrahedron, angles 108 to 116°]", "P1 and P6": "2 Si at 2.24 Å (108° apart) and 4 Cs at 3.64 to 3.65 Å", "P2, P3, P4 and P5": "3 Si at 2.26 to 2.28 Å and 2 Cs at 3.70 to 3.73 Å"}, "shortest_distances_of_other_pairs_Å": {"Si–Si": 3.6}, "lowest_mixture_of_other_formulas": [{"formula": "SiP", "space_group": "Cmc2_1", "share_of_atoms": 0.545, "formation_energy_eV_per_atom": -0.182, "structure_is_from": "the Materials Project"}, {"formula": "Cs2SiP2", "space_group": "Ibam", "share_of_atoms": 0.303, "formation_energy_eV_per_atom": -0.622, "structure_is_from": "the Materials Project"}, {"formula": "Cs3P7", "space_group": "P4_1", "share_of_atoms": 0.151, "formation_energy_eV_per_atom": -0.558, "structure_is_from": "the Materials Project"}], "energy_above_that_mixture_meV_per_atom": -73}, "structure": {"cell": {"a": 10.286, "b": 10.286, "c": 22.482, "beta": 96.57}, "sites": [["Cs", "8f", 0.0784, 0.1874, 0.0658], ["Cs", "8f", 0.1705, 0.4377, 0.4339], ["Si", "4e", 0, 0.0601, 0.25], ["Si", "4e", 0, 0.565, 0.25], ["Si", "8f", 0.029, 0.1874, 0.8659], ["Si", "8f", 0.2212, 0.4375, 0.6347], ["Si", "8f", 0.2476, 0.1874, 0.75], ["P", "8f", 0.0819, 0.3127, 0.5756], ["P", "8f", 0.1039, 0.4315, 0.1896], ["P", "8f", 0.1159, 0.056, 0.6881], ["P", "8f", 0.1341, 0.1936, 0.3105], ["P", "8f", 0.1469, 0.3189, 0.8119], ["P", "8f", 0.1692, 0.0623, 0.9244]], "relaxed_in": "r²SCAN", "before_relaxation": {"source": "a guess, made by putting other elements into another crystal's structure, and relaxing or resizing it with learned potentials", "space_group": "C2/c", "cell": {"a": 10.323, "b": 10.316, "c": 22.274, "beta": 96.65}, "sites": [["Cs", "8f", 0.0784, 0.1872, 0.0673], ["Cs", "8f", 0.1695, 0.4379, 0.4325], ["Si", "4e", 0, 0.0601, 0.25], ["Si", "4e", 0, 0.5655, 0.25], ["Si", "8f", 0.0286, 0.1872, 0.8672], ["Si", "8f", 0.2217, 0.4372, 0.6339], ["Si", "8f", 0.2474, 0.1874, 0.7501], ["P", "8f", 0.0831, 0.3123, 0.5743], ["P", "8f", 0.1043, 0.4323, 0.1892], ["P", "8f", 0.1151, 0.0566, 0.6877], ["P", "8f", 0.1352, 0.1931, 0.3108], ["P", "8f", 0.1454, 0.3173, 0.8123], ["P", "8f", 0.1684, 0.0609, 0.9257]]}}, "notes_on_the_results": {"notes": ["Through their 4 P, Si1, Si2 and Si5 each share corners with 8 Si (Si–P–Si 105 to 107°). Through their 4 P, Si3 and Si4 each share corners with 6 Si (Si–P–Si 106 to 108°). That count leaves out Cs.", "The relaxed crystal is itself among the listed phases, one built by analogy with a form of KSi₂P₃.", "No moments survive from a start with parallel spins.", "The band gap is direct, at Γ. The valence bands are as high at a point near k = (0.06, 0, −0.43), to within 0.01 eV. Here k is in the reciprocal axes of the conventional cell.", "At its size, the gap in r²SCAN is typically 20 to 40% too narrow, by our tests, and can be under half the real one."]}, "run_times": {"relaxation_and_ground_state": ["The learned potential PET-MAD, first guess at the structure, which DFT may not use (48 atoms): 11 s on 4 vCPUs (AMD EPYC).", "r²SCAN single point, 2 runs (48 atoms): 14 s (15 k-points, spin-polarised) and 16 s (36 k-points) on 16 vCPUs (Intel Xeon).", "r²SCAN relaxation (48 atoms, 15 k-points, 5 steps): 15 s on 16 vCPUs (Intel Xeon).", "r²SCAN single point with band energies, 5 runs (48 atoms, 15 k-points): from 25 s (bands at 8 k-points) to 52 s (bands at 75 k-points) on 16 vCPUs (Intel Xeon), summing to 3.1 min.", "Together these used 63 vCPU-minutes."]}}